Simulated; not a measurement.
{"formula": "RbKZnSn", "space_group": "P2_1/m", "property": "refractive index and optical absorption", "method": {"name": "r²SCAN by independent particles, moved to HSE06's gap, without excitons, local fields, phonons or spin–orbit coupling", "program": "dft", "known_error": "In our tests on 54 crystals with direct gaps over 1.2 eV, it missed the refractive index measured below the gap by 3% on average, while Abbe numbers were about a quarter too high, and absorption near the edge was often only half the measured."}, "structure": {"cell": {"a": 6.682, "b": 6.474, "c": 7.239, "beta": 107.27}, "sites": [["Rb", "2e", 0.4608, 0.25, 0.8252], ["K", "2e", 0.8074, 0.25, 0.4991], ["Zn", "2a", 0, 0, 0], ["Sn", "2e", 0.2255, 0.25, 0.2565]], "relaxed_in": "r²SCAN", "starting_structure": "a calculated one from the Open Quantum Materials Database"}, "values": {"refractive_index_at_long_wavelengths": 3.07, "electronic_permittivity": 9.41, "refractive_index_at_589_nm": 4.3, "refractive_index_at_589_nm_by_polarisation": {"at 36° from a": 3.43, "along b": 4.39, "at 53° from c": 4.98}, "birefringence_at_long_wavelengths": 0.633, "birefringence_at_589_nm": 1.55, "abbe_number": null, "onset_of_direct_absorption_at_1_per_μm_eV": 0.96, "onset_above_band_gap_eV": 0.26, "onset_of_direct_absorption_at_10_per_μm_eV": 1.82, "direct_absorption_at_589_nm_per_μm": 32, "efficiency_of_an_ideal_solar_cell_0.5_μm_thick_by_direct_absorption_percent": 18.1}, "ground_state": {"method": "r²SCAN", "program": "dft", "energy_above_hull_meV_per_atom": 0, "magnetic_order": "none"}, "notes_on_the_results": {"notes": ["Every transition is moved up by 0.22 eV, which makes the least direct gap 0.90 eV, as in HSE06. The band gap in HSE06 is 0.70 eV, and without phonons nothing is absorbed between the two.", "The transition across r²SCAN's least direct gap, at Γ, is weak: its Kane energy 2|p|²/m is 0.20 eV, as a mean over polarisations. The first transition at that point whose mean Kane energy is 1 eV or more lies 0.99 eV higher.", "Some polarisation reaches 1 per μm at 0.90 eV, and at 1.43 eV all of them do, a spread of 0.54 eV. The first polarisation lies at 12° from c and the last along b, 90° apart.", "Up to 8 eV, the mean ε₂, smoothed by 0.1 eV, has peaks of 1.3 at 1.2 eV, 18 at 2.5 eV, 7.4 at 3.9 eV and 4.8 at 5.1 eV.", "Light of 589 nm lies above the direct gap, so the index there is the real part of a complex one, which we haven't tested and which can change fast with the wavelength. The mean index doesn't rise from 656 nm to 486, where it is 4.63 and 3.47, so it has no Abbe number.", "Sunlight (AM1.5G) offers 60.8 mA/cm² above the band gap of 0.70 eV, of which a film 500 nm thick on a mirror, with no reflection at its front, absorbs 47.4 by direct transitions. With only the radiative loss of a perfect absorber with that gap, a film's efficiency would be 18.1%.", "The onsets share the error of HSE06's gap. In our tests on 27 semiconductors to which it gave under 1 eV, HSE06 missed the measured gap by 0.2 eV on average.", "The remaining notes are on the crystal's structure and ground state.", "At its size, the gap in r²SCAN is typically 20 to 40% too narrow, by our tests, and can be under half the real one."]}, "run_times": {"this_property": ["HSE06 single point with band energies (8 atoms, 64 k-points, bands at 1 k-point): 14 s on 16 vCPUs (AMD EPYC).", "r²SCAN single point with independent-particle optics (8 atoms, 120 k-points, 60-point k-mesh for the optics, 95 bands, k·p interpolation between the k-points): 48 s on 4 vCPUs (AMD EPYC).", "r²SCAN single point with independent-particle optics (8 atoms, 120 k-points, 1 k-point for the optics, 15 empty bands): 26 s on 4 vCPUs (AMD EPYC).", "Together these used 8.7 vCPU-minutes."]}}